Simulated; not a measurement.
{"material": "amorphous Ga₂O₃", "defect": "interstitial Na", "method": "These results are calculated by density functional theory, in the hybrid HSE06 unless a key names another functional. The film is modelled by 6 periodic cells, with no surface, which were chosen from 8 for a low energy and a wide gap. First the learned potential PET-MAD-S 1.6 quenched them from the melt at about 50 K/ps, with springs to keep hot anions from pairing. r²SCAN then aged each by keeping whichever of over 100 local disturbances lowered it, and r²SCAN+rVV10 relaxed it to zero stress. Plain r²SCAN then relaxed its atoms once more. Each site is a random hollow of a cell. The film only relaxes about the defect, and isn't melted or annealed with it, so an impurity that was there during growth may be bonded otherwise. The search can move the defect by a bond or more, and to another place at each charge. Our plane-wave PAW DFT code relaxed each charge at fixed volume and spin, first in r²SCAN (500 eV) from distorted starts and from the neighbouring charges' structures, and then in HSE06 (450 eV) from the best of those, at the k-point (¼, ¼, ¼), with Γ too for the band edges. Spin–orbit coupling and zero-point motion are left out. Charged cells have Kumagai and Oba's correction, and vertical levels that of Gake et al., both in our own code, with the film's dielectric constants from perturbation theory in r²SCAN, at Γ in one to three of its cells.", "known_error": "In our tests, mostly on vacancies, H and main-group guests in oxides and nitrides, a site's thermodynamic level in HSE06 moved by 0.05 eV in VASP at the same structures (root mean square), by 0.2 in a cell four times as large, and by 0.2 with 60% more starts, which moved a mean of six sites by 0.1. Most hardly moved, and a few by 1 eV or more. Those starts moved HSE06's vertical levels by 0.4 eV, and formation energies in both HSE06 and r²SCAN by 0.2, apart from two sites in Si₃N₄. Where we compared them, HSE06's gaps of such cells lay from about 1.5 eV under measured ones (SiO₂ and AlN) to about 1 over (Nb₂O₅), so whether a level near an edge is in a real film's gap isn't settled.", "check_against_measurements": "In HSE06, eleven vertical levels in amorphous oxides were 0.9 eV from measured absorption, photoemission and detrapping energies (root mean square), which misses our bar of 0.6, though an absorption also has the attraction that these leave out. The error in a change was 1.2 eV, against 2.1 for predicting none. HSE06's thermodynamic levels in two silicate glasses failed against redox potentials in melts: under 80% of pairs were in order, and changes were worse than predicting none. A melt compensates each charge and these cells don't, and the errors follow the defect's charge, by about 1 eV for each unit.", "definitions": "A level is the Fermi level at which two relaxed charges are equal in energy, whatever barrier lies between them. A vertical level keeps the atoms of its first charge, and has no attraction between electron and hole. Each method's edges are its own highest filled and lowest empty levels of the same cell with nothing added. They can be tail states, and they and the film's own traps can lie on the miscoordinated atoms that a fast quench leaves. U is the level at which a charge gains an electron less that at which it loses one. It is given only at sites where every carrier is on or beside the defect, and the spin on the Na changes in both steps with no bond between anions made or broken, so its mean needn't be the difference of the mean levels. A carrier counts as spread if under about half of it lies in a sphere of 15 atoms' volume. So small a cell can't hold a shallow, hydrogen-like state. A state with no unpaired electron is spin-restricted. Each method has its own state of each charge, which is the lowest that it found, except that one with a spread carrier has to be 0.7 eV lower to count, and one with a carrier trapped elsewhere 0.5 eV. Charges that weren't tried can be lower, as the film itself can trap further carriers. A bond is any contact within 0.45 Å of the covalent radii's sum that no third atom bridges at over 80°. Formation energies have the Fermi level at the method's own valence edge, and exchange atoms with bcc Na. They leave out what the glass itself gained, where undoing the defect shows a gain. If the Na held all the change, its formal valence would be the charge. An atom's spin or share is that in its Voronoi cell.", "charges_tried": ["+1", "0"], "site": "6 of 6", "place_angstrom": [10.64, 3.8, 7.34], "the_host_cells_atoms_by_number_of_bonds_in_r2scan": {"Ga": {"4": 22, "5": 18, "6": 2}, "O": {"2": 3, "3": 56, "4": 4}}, "structure_before_relaxing_made_from_the_r2scan_host": {"lattice_angstrom": [[10.767, -0.296, 0.068], [-0.297, 10.896, -0.041], [0.068, -0.041, 10.843]], "positions_angstrom": {"Ga1": [1.14, 9.29, 4.59], "Ga2": [8.13, 7.17, 9.25], "Ga3": [4.79, 4.86, 0.23], "Ga4": [2.76, 0.01, 2.78], "Ga5": [1.93, 0.48, 8.75], "Ga6": [10.46, 2.01, 8.88], "Ga7": [9.62, 10.47, 2.36], "Ga8": [2.63, 6.65, 9.75], "Ga9": [4.43, 1.13, 6.6], "Ga10": [5.37, 4.27, 3.19], "Ga11": [-0.05, 8.77, 7.74], "Ga12": [5.37, 4.88, 6.39], "Ga13": [1.69, 6.55, 6.71], "Ga14": [8.33, 4.07, 7.97], "Ga15": [5.57, 1.28, 2.25], "Ga16": [6.08, 7.31, 3.98], "Ga17": [6.95, 11.04, 4.67], "Ga18": [4.02, 10.32, 0.0], "Ga19": [9.45, 6.31, 5.85], "Ga20": [8.25, 4.19, 0.0], "Ga21": [6.28, 8.05, 6.69], "Ga22": [5.65, 3.15, 8.64], "Ga23": [2.65, 7.14, 3.75], "Ga24": [8.39, 2.48, 2.87], "Ga25": [3.41, 2.12, 11.18], "Ga26": [9.33, 2.96, 5.45], "Ga27": [10.01, 5.32, 2.82], "Ga28": [4.48, 9.49, 4.92], "Ga29": [5.53, 7.92, 10.11], "Ga30": [7.33, 6.42, 1.52], "Ga31": [8.85, 9.33, 5.57], "Ga32": [0.51, 1.8, 3.92], "Ga33": [7.67, 0.89, 7.79], "Ga34": [1.18, 8.7, 1.13], "Ga35": [2.63, 3.78, 7.97], "Ga36": [0.85, 4.3, 10.81], "Ga37": [6.8, 9.46, 1.71], "Ga38": [7.45, 1.35, 10.71], "Ga39": [3.2, 9.1, 7.88], "Ga40": [9.34, 10.01, 10.29], "Ga41": [2.76, 3.79, 5.13], "Ga42": [2.18, 4.18, 2.38], "O43": [0.66, 10.89, 3.37], "O44": [6.39, 8.95, 4.95], "O45": [4.17, 9.08, 9.45], "O46": [4.62, 4.16, 4.86], "O47": [1.85, 3.05, 0.83], "O48": [8.11, 0.2, 9.44], "O49": [8.92, 5.49, 1.32], "O50": [6.5, -0.11, 2.95], "O51": [2.04, 2.83, 3.69], "O52": [9.03, 2.27, 7.66], "O53": [2.38, 5.37, 3.85], "O54": [0.07, 2.28, 5.57], "O55": [6.5, 7.65, 8.47], "O56": [3.31, 2.58, 6.48], "O57": [-0.04, 7.01, 7.15], "O58": [5.67, 0.92, 0.41], "O59": [4.03, 4.42, 1.88], "O60": [1.33, 8.23, 2.96], "O61": [5.92, 6.48, 5.75], "O62": [3.74, 1.43, 2.11], "O63": [6.7, 3.9, 7.17], "O64": [8.67, 10.06, 3.92], "O65": [8.17, 10.5, 0.97], "O66": [7.73, 10.59, 6.42], "O67": [5.39, 0.42, 5.21], "O68": [0.04, 0.58, 9.38], "O69": [8.01, 1.86, 4.66], "O70": [8.22, 2.55, 1.02], "O71": [10.43, 9.47, 0.98], "O72": [10.1, 3.4, 10.07], "O73": [6.35, 2.79, 2.83], "O74": [1.39, 9.46, 8.58], "O75": [2.65, 9.86, 1.26], "O76": [4.5, 3.23, 10.19], "O77": [6.45, 5.7, 3.11], "O78": [9.35, 8.56, 9.07], "O79": [8.32, 7.74, 6.36], "O80": [4.35, 6.46, 10.46], "O81": [1.32, 7.36, -0.02], "O82": [1.92, 4.76, 6.51], "O83": [9.19, 4.58, 6.39], "O84": [7.26, 7.95, 2.61], "O85": [0.71, 5.12, 1.68], "O86": [3.22, 0.03, 7.41], "O87": [4.56, 8.86, 6.66], "O88": [2.82, 10.2, 4.4], "O89": [4.4, 4.49, 7.96], "O90": [2.01, 4.9, 9.48], "O91": [1.53, 2.37, 8.52], "O92": [10.02, 1.42, 2.63], "O93": [5.3, 9.14, 0.75], "O94": [4.32, 7.93, 3.7], "O95": [5.84, 1.42, 7.87], "O96": [7.25, 7.6, 0.01], "O97": [9.37, 3.82, 3.69], "O98": [3.19, 0.66, 10.14], "O99": [7.31, 2.98, 9.57], "O100": [10.65, 9.31, 6.05], "O101": [2.78, 7.21, 8.01], "O102": [6.56, 5.01, 0.49], "O103": [8.53, 5.39, 9.23], "O104": [2.04, 7.79, 5.41], "O105": [9.96, 6.56, 4.15], "Na106": [10.64, 3.8, 7.34]}}, "gap_in_hse06_ev": 3.7, "gap_in_r2scan_ev": 2.48, "levels": [{"charges": "+1/0", "above_valence_edge_in_hse06_ev": null, "below_conduction_edge_in_hse06_ev": null, "notes_on_hse06": ["Here there is no value, as a carrier is spread over the cell at charge 0."]}], "states_in_hse06": [{"charge": "+1", "unpaired_electrons": 0, "lowest_of_the_charges_tried_at_fermi_levels": "throughout the gap", "formation_energy_in_r2scan_ev": -2.99, "correction_included_in_hse06_ev": 0.29, "bonds_of_the_added_Na": "O at 2.12, O at 2.14, O at 2.27, O at 2.34, O at 2.38 Å", "other_minima": [{"uncorrected_energy_over_this_in_hse06_ev": 0.07, "unpaired_electrons": 0}], "unpaired_electrons_tried_in_either_method": [0], "starts": {"HSE06": 2, "r²SCAN": 7}, "largest_force_ev_per_angstrom": 0.035, "relaxed_positions_of_atoms_that_moved_over_0.15_angstrom": {"Ga6": [10.44, 1.97, 9.23], "Ga24": [8.35, 2.43, 2.72], "Ga26": [9.09, 3.06, 5.21], "Ga35": [2.81, 3.79, 8.09], "Ga36": [0.92, 4.44, 10.87], "O52": [9.14, 2.27, 7.87], "O54": [-0.16, 2.39, 5.43], "O63": [6.77, 3.75, 7.03], "O68": [0.1, 0.57, 9.6], "O69": [7.89, 1.86, 4.51], "O72": [10.16, 3.54, 10.14], "O73": [6.35, 2.78, 2.65], "O82": [2.1, 4.79, 6.57], "O89": [4.56, 4.54, 7.95], "O97": [9.19, 3.87, 3.54], "Na106": [11.05, 3.45, 7.06]}}, {"charge": "0", "unpaired_electrons": 1, "carriers": "some spread over the cell", "bonds_of_the_added_Na": "O at 2.12, O at 2.14, O at 2.27, O at 2.32, O at 2.38 Å", "atoms_with_most_spin": [{"atom": "Ga1", "spin": 0.02, "from_the_added_atom_angstrom": 5.9, "bonds": "O at 1.89, O at 1.92, O at 1.93, O at 1.96, O at 2.08 Å"}], "unpaired_electrons_tried_in_either_method": [1], "starts": {"HSE06": 3, "r²SCAN": 12}, "largest_force_ev_per_angstrom": 0.039, "relaxed_positions_of_atoms_that_moved_over_0.15_angstrom": {"Ga6": [10.45, 1.98, 9.24], "Ga24": [8.35, 2.42, 2.72], "Ga26": [9.08, 3.04, 5.22], "Ga35": [2.82, 3.79, 8.1], "Ga36": [0.91, 4.46, 10.87], "O46": [4.74, 4.07, 4.82], "O52": [9.14, 2.27, 7.88], "O54": [-0.17, 2.37, 5.43], "O63": [6.78, 3.74, 7.02], "O68": [0.1, 0.57, 9.62], "O69": [7.88, 1.85, 4.51], "O72": [10.16, 3.55, 10.14], "O73": [6.35, 2.78, 2.64], "O82": [2.1, 4.79, 6.57], "O89": [4.57, 4.55, 7.95], "O97": [9.18, 3.87, 3.54], "Na106": [11.06, 3.42, 7.06]}}]}